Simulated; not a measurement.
{"formula": "Y2ZrIn3", "space_group": "P4/mmm", "property": "magnetic ordering temperature, exchange couplings and magnons", "method": {"name": "r²SCAN linear response, with a classical Monte Carlo", "program": "The DFT code and UppASD 6.0.2"}, "notes": ["The spins are turned slightly, with all the electrons free to relax, and the energy is mapped on E = −Σ J e·e over pairs of unit vectors, so a positive J favours parallel spins.", "The response is on a k-mesh of 648 points, with 72 empty bands and a smearing of 0.1 eV.", "The Curie–Weiss temperature is much rougher than an ordering temperature, and can have the wrong sign where couplings compete.", "A coupling's neighbours are the number of such pairs that an atom of its first site has, on average.", "The remaining notes are on the crystal's structure and ground state.", "r²SCAN can give a metal moments that are too large, or that the real one lacks, and can choose the wrong order."], "caution": "Some of these results are doubtful; see the notes after them.", "structure": {"cell": {"a": 3.324, "c": 13.37}, "sites": [["Y", "2g", 0, 0, 0.3278], ["Zr", "1a", 0, 0, 0], ["In", "1d", 0.5, 0.5, 0.5], ["In", "2h", 0.5, 0.5, 0.1566]], "relaxed_in": "r²SCAN", "starting_structure": "a calculated one from the Alexandria database"}, "values": {"neel_temperature_K": 158, "mean_field_temperature_K": 297, "curie_weiss_temperature_K": 283, "model_keeps_the_order": true, "magnon_bandwidth_meV": 767, "fastest_magnon_speed_km_per_s": 20, "mean_spins_with_what_they_induce_μB": {"Y": 0.45}, "chief_couplings": [{"pair": "Y–Y", "distance_Å": 3.32, "neighbours": 4, "spins": "parallel", "J_meV": 20.3}, {"pair": "Y–Y", "distance_Å": 4.61, "neighbours": 1, "spins": "opposed", "J_meV": 1.7}, {"pair": "Y–Y", "distance_Å": 4.7, "neighbours": 4, "spins": "parallel", "J_meV": -4.7}, {"pair": "Y–Y", "distance_Å": 5.68, "neighbours": 4, "spins": "opposed", "J_meV": -1.5}, {"pair": "Y–Y", "distance_Å": 6.58, "neighbours": 4, "spins": "opposed", "J_meV": -0.9}, {"pair": "Y–Y", "distance_Å": 6.65, "neighbours": 4, "spins": "parallel", "J_meV": 2.2}, {"pair": "Y–Y", "distance_Å": 9.95, "neighbours": 4, "spins": "opposed", "J_meV": -0.16}]}, "ground_state": {"method": "r²SCAN", "program": "dft", "energy_above_hull_meV_per_atom": 36, "magnetic_order": "antiferromagnetic", "kind_of_order_is_decided_in_this_method": false}, "notes_on_the_results": {"notes": ["In this calculation it is a metal.", "All of one atom's couplings add up to: Y +76.8 meV. In such a sum each counts as positive where it favours this order. The model fades them out between 7 and 14 Å, and each sum is of the faded ones, though the chief couplings are given whole. In the model, parallel spins lie 1.8 meV per spin above this order, with the structure held.", "This order isn't quite stable in the model, but cooling it in UppASD finds nothing that is lower by a thousandth of its energy.", "In one direction its order has next to no stiffness, since its layers or chains are hardly coupled or since couplings cancel, and a lone layer or chain of such spins never quite orders. So the Monte Carlo's figure is only an estimate: the temperature at which the order spreads across the finite sample that was simulated, or across one of its layers. Whether and where the real crystal orders would depend on its anisotropy and on quantum fluctuations, which are left out.", "The magnons are from linear spin-wave theory without anisotropy. The long waves' speed in the slowest direction couldn't be settled. The higher magnons would be broadened by the electrons' spin flips. The model holds these small moments at a fixed size, so its magnons may be far off.", "Moments this small change their size as they turn, which the model leaves out, so the temperatures may be wrong by a factor of two or more.", "The remaining notes are on the crystal's structure and ground state.", "The magnetic order is undecided, since the lowest states are too close to rank with confidence."]}, "run_times": {"this_property": ["r²SCAN single point (6 atoms, 98 k-points, spin-polarised, light settings): 14 s on 4 vCPUs (Intel Xeon).", "r²SCAN single point with exchange couplings (6 atoms, 648 k-points, spin-polarised): 8.2 min on 16 vCPUs (AMD EPYC).", "UppASD, classical Heisenberg Monte Carlo temperature scan with the model's ground state and spin waves (2 spins and 148 couplings per cell, supercells of some thousands of spins): 56 s on 16 vCPUs (AMD EPYC).", "Together these used 2.4 vCPU-hours."]}}